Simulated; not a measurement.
{"formula": "Bi3O2(AsO4)2", "space_group": "P-1", "property": "altermagnetism and spin splitting", "method": {"name": "r²SCAN", "program": "dft", "known_error": "Its classing of a given order agreed with a second analysis for all 137 antiferromagnets in our tests, so it is as sure as the calculated order and structure."}, "notes": ["The values leave out spin–orbit coupling.", "The remaining notes are on the crystal's structure and ground state.", "Where the moments lie on non-metals, the gap in r²SCAN can be far narrower than a hybrid functional's.", "r²SCAN can choose the wrong magnetic order, or give one to a crystal that really has none."], "values": {"is_altermagnet": false, "largest_spin_moment_within_a_sphere_μB": 0.71}, "structure": {"cell": {"a": 7.031, "b": 7.247, "c": 9.486, "alpha": 110.26, "beta": 107.13, "gamma": 91.92}, "sites": [["Bi", "2i", 0.1989, 0.3307, 0.4255], ["Bi", "2i", 0.2225, 0.0848, 0.9689], ["Bi", "2i", 0.2725, 0.7496, 0.2], ["As", "2i", 0.2297, 0.4823, 0.8057], ["As", "2i", 0.3089, 0.8718, 0.5924], ["O", "2i", 0.0494, 0.4729, 0.6356], ["O", "2i", 0.1018, 0.9761, 0.1313], ["O", "2i", 0.1167, 0.8788, 0.6648], ["O", "2i", 0.1282, 0.3491, 0.8888], ["O", "2i", 0.1804, 0.3166, 0.1785], ["O", "2i", 0.2697, 0.9652, 0.4473], ["O", "2i", 0.3135, 0.7128, 0.9479], ["O", "2i", 0.3787, 0.6462, 0.5186], ["O", "2i", 0.4093, 0.3821, 0.7344], ["O", "2i", 0.5034, 0.0059, 0.7593]], "relaxed_in": "r²SCAN", "starting_structure": "a calculated one from the Materials Project"}, "ground_state": {"method": "r²SCAN", "program": "dft", "energy_above_hull_meV_per_atom": 61, "magnetic_order": "antiferromagnetic"}, "notes_on_the_results": {"notes": ["In the calculated order, spins are parallel out to 4.73 Å, and opposed in all of the O5–O5 pairs at 5.16 Å and in none at 6.02 Å. That leaves out the O atoms with smaller moments. An element's sites are numbered as they come in the structure. The real crystal's pattern can be another.", "It isn't an altermagnet, since a translation takes one spin's atoms to the other's, which makes the two spins' bands the same at every k-point. None of the orders that were searched is one."]}}